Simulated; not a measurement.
{"material": "amorphous Al₂Be₂O₅ on 4H-SiC", "family": "amorphous insulators on GaN and silicon carbide", "design": {"channel": "4H-SiC", "host": "Al", "guest": "Be", "share": 0.5, "nitrogen": 0}, "what": "one periodic stack of amorphous Al₂Be₂O₅ and 4H-SiC(0001), with two interfaces", "formula": "Al28Be28C120H24O82Si120", "method": "Quenched from the melt with the learned potential PET-MAD, and partly relaxed in r²SCAN with the channel's inner planes held. The barriers use this stack's line-up, HSE06 edges for the channel, and dielectric-dependent PBE0 edges for the vibrating glass. The channel is two mirrored halves, whose backs are capped with hydrogen and face each other across a gap.", "check_against_measurements": {"summary": "Barriers for holes were compared with 18 photoemission values from three groups, mostly of simple oxides on GaN. A change of insulator within one group's values was 0.63 eV off, against 1.03 eV for predicting no change, but among the metal oxides alone it was hardly better than predicting no change. Barriers for electrons failed the same check (1.6 eV off, no better than no change), and oxynitrides, the interface's own dipole and the other properties are unchecked.", "properties": {"barrier for holes": {"bar": "missed, with an error in a change of 0.63 eV, where 0.5 was allowed and predicting no change gives 1.03", "least_change_taken_as_resolved": "0.65 eV"}}, "failed": {"barrier for electrons": "an error in a change of 1.63 eV, against a bar of 0.50 and 1.60 for predicting no change"}}, "known_limit": "Against 12 measured cases on GaN and SiC, ten of this method's conduction edges were within about 0.8 eV, as often high as low. MgO's was about 3 eV too low, and that of an oxide of Al and Ti 1.5 eV too high. So a change in the barrier for electrons between insulators was no better than predicting none.", "caveats": ["By our own rule, a cell is partly crystallised if its cations' strongest Bragg peak is over half a perfect crystal's. Glassy ones have 0.15 to 0.4 of it, and some lie between.", "The hybrid's gaps of these glasses can miss those of real films by about 2 eV either way. Silica's is 9.9 eV against a measured 8.9 (Afanas'ev and Stesmans, 2000), and MgO's barriers on GaN are 2.3 eV for holes and 0.1 for electrons, against a measured 1.2 and 2.8 (Supardan and colleagues, 2019)."], "against_photoemission": "This very pair wasn't compared. In the check's Al₂O₃ on 4H-SiC, the insulator's conduction edge over the channel's valence edge is 0.82 eV below one group's measured value, and the barrier for holes is 0.71 eV above one group's measured value. In the check's Al₂Hf₂O₇ on 4H-SiC, the insulator's conduction edge over the channel's valence edge is 0.24 eV below one group's measured value, and the barrier for holes is 1.01 eV above one group's measured value. This design may miss by another amount.", "quench_ps": 14.4, "partly_crystallised": false, "strongest_bragg_peak_of_the_cations": 0.152, "barriers_ev": {"electrons": 1.461, "holes": 3.066}, "r2scan_gap_at_one_k_point_ev": 2.121, "largest_force_left_ev_angstrom": 0.035, "structure_from_learned_potential": {"lattice_angstrom": [[9.228, 5.328, 0.0], [-9.228, 5.328, 0.0], [0.0, 0.0, 43.776]], "sites_fractional": [["Si", 0.9978, 0.4963, 0.6268], ["Si", 0.1592, 0.8291, 0.6254], ["Si", 0.9935, 0.995, 0.6253], ["Si", 0.1676, 0.3342, 0.6275], ["Si", 0.329, 0.6684, 0.6255], ["Si", 0.3325, 0.1638, 0.6274], ["Si", 0.4937, 0.5035, 0.627], ["Si", 0.6629, 0.837, 0.6268], ["Si", 0.4959, 0.9992, 0.6264], ["Si", 0.6675, 0.3361, 0.6255], ["Si", 0.8301, 0.6623, 0.6255], ["Si", 0.8341, 0.1652, 0.624], ["C", 0.1619, 0.6645, 0.6118], ["C", 0.3289, 0.9962, 0.6117], ["C", 0.1643, 0.1642, 0.6133], ["C", 0.3297, 0.5019, 0.6114], ["C", 0.497, 0.8338, 0.6118], ["C", 0.4985, 0.3357, 0.6129], ["C", 0.6652, 0.6686, 0.6131], ["C", 0.8302, 0.998, 0.6108], ["C", 0.6642, 0.1665, 0.6121], ["C", 0.8335, 0.4998, 0.611], ["C", 0.9954, 0.8301, 0.6114], ["C", 0.0007, 0.3329, 0.6114], ["Si", 0.1656, 0.6658, 0.5685], ["Si", 0.3326, 0.9992, 0.5687], ["Si", 0.1663, 0.1664, 0.5693], ["Si", 0.3326, 0.5003, 0.5686], ["Si", 0.4996, 0.8334, 0.5686], ["Si", 0.4996, 0.334, 0.5692], ["Si", 0.6663, 0.6671, 0.5691], ["Si", 0.8328, 0.9995, 0.5681], ["Si", 0.6658, 0.1666, 0.5686], ["Si", 0.8335, 0.5, 0.5683], ["Si", 0.9992, 0.8326, 0.5682], ["Si", 0.0008, 0.3338, 0.5686], ["C", 0.1667, 0.5, 0.5542], ["C", 0.3333, 0.8333, 0.5542], ["C", 0.1667, 1.0, 0.5542], ["C", 0.3333, 0.3333, 0.5542], ["C", 0.5, 0.6667, 0.5542], ["C", 0.5, 0.1667, 0.5542], ["C", 0.6667, 0.5, 0.5542], ["C", 0.8333, 0.8333, 0.5542], ["C", 0.6667, 1.0, 0.5542], ["C", 0.8333, 0.3333, 0.5542], ["C", 0.0, 0.6667, 0.5542], ["C", 0.0, 0.1667, 0.5542], ["Si", 0.1667, 0.5, 0.511], ["Si", 0.3333, 0.8333, 0.511], ["Si", 0.1667, 1.0, 0.511], ["Si", 0.3333, 0.3333, 0.511], ["Si", 0.5, 0.6667, 0.511], ["Si", 0.5, 0.1667, 0.511], ["Si", 0.6667, 0.5, 0.511], ["Si", 0.8333, 0.8333, 0.511], ["Si", 0.6667, 1.0, 0.511], ["Si", 0.8333, 0.3333, 0.511], ["Si", 0.0, 0.6667, 0.511], ["Si", 0.0, 0.1667, 0.511], ["C", 0.1667, 0.6667, 0.4966], ["C", 0.3333, 0.0, 0.4966], ["C", 0.1667, 0.1667, 0.4966], ["C", 0.3333, 0.5, 0.4966], ["C", 0.5, 0.8333, 0.4966], ["C", 0.5, 0.3333, 0.4966], ["C", 0.6667, 0.6667, 0.4966], ["C", 0.8333, 0.0, 0.4966], ["C", 0.6667, 0.1667, 0.4966], ["C", 0.8333, 0.5, 0.4966], ["C", 0.0, 0.8333, 0.4966], ["C", 0.0, 0.3333, 0.4966], ["Si", 0.1667, 0.6667, 0.4535], ["Si", 0.3333, 0.0, 0.4535], ["Si", 0.1667, 0.1667, 0.4535], ["Si", 0.3333, 0.5, 0.4535], ["Si", 0.5, 0.8333, 0.4535], ["Si", 0.5, 0.3333, 0.4535], ["Si", 0.6667, 0.6667, 0.4535], ["Si", 0.8333, 0.0, 0.4535], ["Si", 0.6667, 0.1667, 0.4535], ["Si", 0.8333, 0.5, 0.4535], ["Si", 0.0, 0.8333, 0.4535], ["Si", 0.0, 0.3333, 0.4535], ["C", 1.0, 0.5, 0.4392], ["C", 0.1667, 0.8333, 0.4392], ["C", 0.0, 0.0, 0.4392], ["C", 0.1667, 0.3333, 0.4392], ["C", 0.3333, 0.6667, 0.4392], ["C", 0.3333, 0.1667, 0.4392], ["C", 0.5, 0.5, 0.4392], ["C", 0.6667, 0.8333, 0.4392], ["C", 0.5, 1.0, 0.4392], ["C", 0.6667, 0.3333, 0.4392], ["C", 0.8333, 0.6667, 0.4392], ["C", 0.8333, 0.1667, 0.4392], ["Si", 1.0, 0.5, 0.3959], ["Si", 0.1667, 0.8333, 0.3959], ["Si", 0.0, 0.0, 0.3959], ["Si", 0.1667, 0.3333, 0.3959], ["Si", 0.3333, 0.6667, 0.3959], ["Si", 0.3333, 0.1667, 0.3959], ["Si", 0.5, 0.5, 0.3959], ["Si", 0.6667, 0.8333, 0.3959], ["Si", 0.5, 1.0, 0.3959], ["Si", 0.6667, 0.3333, 0.3959], ["Si", 0.8333, 0.6667, 0.3959], ["Si", 0.8333, 0.1667, 0.3959], ["C", 0.1667, 0.6667, 0.3815], ["C", 0.3333, 0.0, 0.3815], ["C", 0.1667, 0.1667, 0.3815], ["C", 0.3333, 0.5, 0.3815], ["C", 0.5, 0.8333, 0.3815], ["C", 0.5, 0.3333, 0.3815], ["C", 0.6667, 0.6667, 0.3815], ["C", 0.8333, 0.0, 0.3815], ["C", 0.6667, 0.1667, 0.3815], ["C", 0.8333, 0.5, 0.3815], ["C", 0.0, 0.8333, 0.3815], ["C", 0.0, 0.3333, 0.3815], ["H", 0.1667, 0.6667, 0.3571], ["H", 0.3333, 0.0, 0.3571], ["H", 0.1667, 0.1667, 0.3571], ["H", 0.3333, 0.5, 0.3571], ["H", 0.5, 0.8333, 0.3571], ["H", 0.5, 0.3333, 0.3571], ["H", 0.6667, 0.6667, 0.3571], ["H", 0.8333, 0.0, 0.3571], ["H", 0.6667, 0.1667, 0.3571], ["H", 0.8333, 0.5, 0.3571], ["H", 0.0, 0.8333, 0.3571], ["H", 0.0, 0.3333, 0.3571], ["Si", 0.0057, 0.5096, 0.997], ["Si", 0.1687, 0.8392, 0.0014], ["Si", 0.0065, 0.0062, 0.0011], ["Si", 0.1661, 0.335, 0.998], ["Si", 0.3339, 0.6682, 0.0085], ["Si", 0.3372, 0.1726, 0.9989], ["Si", 0.5059, 0.5105, 0.9992], ["Si", 0.6756, 0.8377, 0.9999], ["Si", 0.4963, 0.0042, 0.9999], ["Si", 0.6694, 0.3353, 0.0001], ["Si", 0.8373, 0.6748, 0.9988], ["Si", 0.8355, 0.1723, 0.9978], ["C", 0.1688, 0.6713, 0.0152], ["C", 0.3337, 0.0047, 0.0154], ["C", 0.1717, 0.1734, 0.014], ["C", 0.3337, 0.501, 0.0143], ["C", 0.5038, 0.837, 0.0126], ["C", 0.5036, 0.3408, 0.0135], ["C", 0.6712, 0.6722, 0.0151], ["C", 0.8363, 0.0061, 0.014], ["C", 0.6669, 0.1666, 0.0142], ["C", 0.8369, 0.5051, 0.0125], ["C", 0.0027, 0.8366, 0.0152], ["C", 0.0017, 0.3398, 0.0126], ["Si", 0.1658, 0.6667, 0.0586], ["Si", 0.3333, 0.0018, 0.0578], ["Si", 0.1675, 0.1678, 0.0571], ["Si", 0.3329, 0.4987, 0.0581], ["Si", 0.5015, 0.8348, 0.058], ["Si", 0.5008, 0.3347, 0.0569], ["Si", 0.6682, 0.6674, 0.0576], ["Si", 0.8338, 0.0012, 0.0572], ["Si", 0.6669, 0.1667, 0.0572], ["Si", 0.8338, 0.5007, 0.0565], ["Si", 0.0003, 0.8339, 0.0577], ["Si", 0.9996, 0.3341, 0.0564], ["C", 0.1667, 0.5, 0.0718], ["C", 0.3333, 0.8333, 0.0718], ["C", 0.1667, 1.0, 0.0718], ["C", 0.3333, 0.3333, 0.0718], ["C", 0.5, 0.6667, 0.0718], ["C", 0.5, 0.1667, 0.0718], ["C", 0.6667, 0.5, 0.0718], ["C", 0.8333, 0.8333, 0.0718], ["C", 0.6667, 1.0, 0.0718], ["C", 0.8333, 0.3333, 0.0718], ["C", 0.0, 0.6667, 0.0718], ["C", 0.0, 0.1667, 0.0718], ["Si", 0.1667, 0.5, 0.115], ["Si", 0.3333, 0.8333, 0.115], ["Si", 0.1667, 1.0, 0.115], ["Si", 0.3333, 0.3333, 0.115], ["Si", 0.5, 0.6667, 0.115], ["Si", 0.5, 0.1667, 0.115], ["Si", 0.6667, 0.5, 0.115], ["Si", 0.8333, 0.8333, 0.115], ["Si", 0.6667, 1.0, 0.115], ["Si", 0.8333, 0.3333, 0.115], ["Si", 0.0, 0.6667, 0.115], ["Si", 0.0, 0.1667, 0.115], ["C", 0.1667, 0.6667, 0.1294], ["C", 0.3333, 0.0, 0.1294], ["C", 0.1667, 0.1667, 0.1294], ["C", 0.3333, 0.5, 0.1294], ["C", 0.5, 0.8333, 0.1294], ["C", 0.5, 0.3333, 0.1294], ["C", 0.6667, 0.6667, 0.1294], ["C", 0.8333, 0.0, 0.1294], ["C", 0.6667, 0.1667, 0.1294], ["C", 0.8333, 0.5, 0.1294], ["C", 0.0, 0.8333, 0.1294], ["C", 0.0, 0.3333, 0.1294], ["Si", 0.1667, 0.6667, 0.1726], ["Si", 0.3333, 0.0, 0.1726], ["Si", 0.1667, 0.1667, 0.1726], ["Si", 0.3333, 0.5, 0.1726], ["Si", 0.5, 0.8333, 0.1726], ["Si", 0.5, 0.3333, 0.1726], ["Si", 0.6667, 0.6667, 0.1726], ["Si", 0.8333, 0.0, 0.1726], ["Si", 0.6667, 0.1667, 0.1726], ["Si", 0.8333, 0.5, 0.1726], ["Si", 0.0, 0.8333, 0.1726], ["Si", 0.0, 0.3333, 0.1726], ["C", 1.0, 0.5, 0.1868], ["C", 0.1667, 0.8333, 0.1868], ["C", 0.0, 0.0, 0.1868], ["C", 0.1667, 0.3333, 0.1868], ["C", 0.3333, 0.6667, 0.1868], ["C", 0.3333, 0.1667, 0.1868], ["C", 0.5, 0.5, 0.1868], ["C", 0.6667, 0.8333, 0.1868], ["C", 0.5, 1.0, 0.1868], ["C", 0.6667, 0.3333, 0.1868], ["C", 0.8333, 0.6667, 0.1868], ["C", 0.8333, 0.1667, 0.1868], ["Si", 1.0, 0.5, 0.2301], ["Si", 0.1667, 0.8333, 0.2301], ["Si", 0.0, 0.0, 0.2301], ["Si", 0.1667, 0.3333, 0.2301], ["Si", 0.3333, 0.6667, 0.2301], ["Si", 0.3333, 0.1667, 0.2301], ["Si", 0.5, 0.5, 0.2301], ["Si", 0.6667, 0.8333, 0.2301], ["Si", 0.5, 1.0, 0.2301], ["Si", 0.6667, 0.3333, 0.2301], ["Si", 0.8333, 0.6667, 0.2301], ["Si", 0.8333, 0.1667, 0.2301], ["C", 0.1667, 0.6667, 0.2445], ["C", 0.3333, 0.0, 0.2445], ["C", 0.1667, 0.1667, 0.2445], ["C", 0.3333, 0.5, 0.2445], ["C", 0.5, 0.8333, 0.2445], ["C", 0.5, 0.3333, 0.2445], ["C", 0.6667, 0.6667, 0.2445], ["C", 0.8333, 0.0, 0.2445], ["C", 0.6667, 0.1667, 0.2445], ["C", 0.8333, 0.5, 0.2445], ["C", 0.0, 0.8333, 0.2445], ["C", 0.0, 0.3333, 0.2445], ["H", 0.1667, 0.6667, 0.2689], ["H", 0.3333, 0.0, 0.2689], ["H", 0.1667, 0.1667, 0.2689], ["H", 0.3333, 0.5, 0.2689], ["H", 0.5, 0.8333, 0.2689], ["H", 0.5, 0.3333, 0.2689], ["H", 0.6667, 0.6667, 0.2689], ["H", 0.8333, 0.0, 0.2689], ["H", 0.6667, 0.1667, 0.2689], ["H", 0.8333, 0.5, 0.2689], ["H", 0.0, 0.8333, 0.2689], ["H", 0.0, 0.3333, 0.2689], ["O", 0.1761, 0.832, 0.9642], ["Be", 0.4186, 0.7525, 0.832], ["Al", 0.6763, 0.8693, 0.7859], ["Al", 0.125, 0.2792, 0.7188], ["O", 0.8569, 0.3979, 0.9118], ["Al", 0.6413, 0.6655, 0.7196], ["Be", 0.1783, 0.5546, 0.74], ["O", 0.0347, 0.2312, 0.8076], ["O", 0.5352, 0.8566, 0.7618], ["Be", 0.4457, 0.1135, 0.6819], ["Be", 0.2445, 0.7657, 0.6792], ["Be", 0.9091, 0.1057, 0.8232], ["O", 0.7539, 0.112, 0.9082], ["Al", 0.4829, 0.3265, 0.7241], ["O", 0.0732, 0.8775, 0.7193], ["Be", 0.7144, 0.4948, 0.6801], ["Al", 0.4481, 0.0271, 0.8301], ["O", 0.0608, 0.5556, 0.7973], ["O", 0.6586, 0.3071, 0.9632], ["O", 0.8987, 0.0955, 0.8582], ["O", 0.0334, 0.2637, 0.9071], ["O", 0.4835, 0.5214, 0.6635], ["O", 0.3226, 0.4229, 0.9114], ["O", 0.4155, 0.259, 0.8757], ["O", 0.8565, 0.316, 0.7075], ["O", 0.6843, 0.8299, 0.9617], ["Be", 0.8911, 0.113, 0.9208], ["Be", 0.2215, 0.8809, 0.7285], ["O", 0.3214, 0.8375, 0.709], ["O", 0.4984, 0.179, 0.7128], ["Al", 0.4804, 0.4338, 0.8938], ["Be", 0.5504, 0.6859, 0.9477], ["O", 0.9555, 0.6768, 0.9066], ["O", 0.2941, 0.6113, 0.7648], ["O", 0.6796, 0.0177, 0.7098], ["O", 0.6603, 0.8654, 0.6641], ["O", 0.0294, 0.5466, 0.961], ["Al", 0.5051, 0.1598, 0.882], ["Al", 0.4275, 0.9254, 0.7759], ["O", 0.374, 0.8518, 0.8138], ["O", 0.6359, 0.853, 0.8758], ["O", 0.694, 0.6233, 0.8143], ["O", 0.5373, 0.3436, 0.7643], ["O", 0.4721, 0.0021, 0.9628], ["O", 0.1694, 0.4674, 0.7102], ["O", 0.2647, 0.8432, 0.9149], ["Al", 0.2408, 0.1208, 0.8587], ["O", 0.032, 0.418, 0.8605], ["O", 0.7424, 0.2187, 0.7573], ["O", 0.8307, 0.7874, 0.8614], ["O", 0.6343, 0.4994, 0.7091], ["O", 0.0797, 0.9675, 0.8703], ["Al", 0.9774, 0.7472, 0.8664], ["O", 0.8404, 0.1673, 0.6614], ["O", 0.7862, 0.0463, 0.7993], ["O", 0.821, 0.3154, 0.8078], ["O", 0.832, 0.6517, 0.6645], ["Al", 0.9695, 0.8202, 0.6844], ["Be", 0.2764, 0.849, 0.8794], ["O", 0.0351, 0.8407, 0.8072], ["O", 0.8279, 0.8513, 0.7702], ["O", 0.3744, 0.7595, 0.8694], ["O", 0.4822, 0.6879, 0.711], ["Be", 0.4286, 0.275, 0.8077], ["O", 0.1634, 0.5574, 0.9079], ["O", 0.8322, 0.1777, 0.9603], ["Be", 0.0481, 0.2553, 0.8691], ["O", 0.4867, 0.9969, 0.6645], ["O", 0.9826, 0.4758, 0.6641], ["O", 0.5954, 0.3509, 0.8182], ["O", 0.6578, 0.4924, 0.9022], ["Be", 0.0022, 0.4595, 0.7081], ["Be", 0.4988, 0.1845, 0.9506], ["Be", 0.9244, 0.9451, 0.8779], ["Be", 0.4923, 0.7805, 0.8928], ["O", 0.9601, 0.9614, 0.6624], ["O", 0.8864, 0.9626, 0.9122], ["Al", 0.3281, 0.4382, 0.8378], ["Be", 0.7308, 0.1799, 0.7233], ["Be", 0.8102, 0.5198, 0.9079], ["O", 0.3464, 0.0082, 0.8648], ["O", 0.844, 0.7004, 0.962], ["O", 0.9814, 0.0946, 0.7127], ["O", 0.0461, 0.283, 0.755], ["Al", 0.8852, 0.2291, 0.7809], ["O", 0.5535, 0.1741, 0.9185], ["O", 0.3479, 0.1525, 0.6635], ["O", 0.3031, 0.1157, 0.8172], ["O", 0.5668, 0.6281, 0.7582], ["O", 0.1977, 0.2735, 0.8559], ["O", 0.8145, 0.8193, 0.7099], ["O", 0.1101, 0.0754, 0.7661], ["Al", 0.649, 0.7203, 0.8501], ["O", 0.3241, 0.3495, 0.717], ["O", 0.5051, 0.5435, 0.9634], ["Al", 0.0967, 0.6865, 0.9315], ["Be", 0.0943, 0.2052, 0.7783], ["O", 0.3563, 0.1708, 0.9622], ["Al", 0.8223, 0.0113, 0.6868], ["O", 0.1705, 0.3385, 0.9617], ["Al", 0.7183, 0.042, 0.8722], ["O", 0.5732, 0.7757, 0.8194], ["O", 0.189, 0.3492, 0.6642], ["Al", 0.6592, 0.2795, 0.7849], ["O", 0.2702, 0.9255, 0.7625], ["Al", 0.3344, 0.4964, 0.6876], ["Al", 0.513, 0.8709, 0.6929], ["O", 0.6052, 0.1066, 0.8562], ["Al", 0.7392, 0.2386, 0.933], ["O", 0.3229, 0.6844, 0.6636], ["Al", 0.9642, 0.9495, 0.7385], ["O", 0.4553, 0.7001, 0.9232], ["Be", 0.8406, 0.3185, 0.6735], ["O", 0.3899, 0.3991, 0.804], ["O", 0.1352, 0.7308, 0.8607], ["O", 0.5212, 0.0983, 0.7937], ["Al", 0.5632, 0.5031, 0.785], ["O", 0.8633, 0.5566, 0.8453], ["Be", 0.4525, 0.6877, 0.7505], ["Be", 0.9759, 0.5683, 0.7677], ["O", 0.6954, 0.3528, 0.6632], ["Be", 0.2165, 0.5868, 0.7961], ["Be", 0.0025, 0.4051, 0.902], ["Be", 0.3212, 0.9191, 0.9456], ["Al", 0.8627, 0.8606, 0.9452], ["Al", 0.8653, 0.7295, 0.7925], ["O", 0.0428, 0.5692, 0.7363], ["O", 0.1349, 0.8083, 0.6636], ["Be", 0.176, 0.3187, 0.9281], ["Al", 0.9449, 0.4625, 0.8292], ["O", 0.0034, 0.0036, 0.9646], ["O", 0.4891, 0.5457, 0.8609], ["Be", 0.3111, 0.5596, 0.9178], ["Be", 0.7143, 0.5003, 0.831], ["Al", 0.19, 0.6027, 0.8662], ["O", 0.8383, 0.5755, 0.7732], ["O", 0.2788, 0.5737, 0.8292], ["Al", 0.1778, 0.9834, 0.789]]}, "structure_after_r2scan": {"lattice_angstrom": [[9.228, 5.328, 0.0], [-9.228, 5.328, 0.0], [0.0, 0.0, 43.776]], "sites_fractional": [["Si", 0.9982, 0.4942, 0.6271], ["Si", 0.1594, 0.8283, 0.6252], ["Si", 0.9937, 0.9934, 0.6255], ["Si", 0.1687, 0.3319, 0.6273], ["Si", 0.331, 0.6693, 0.6255], ["Si", 0.3354, 0.163, 0.628], ["Si", 0.4943, 0.5012, 0.6269], ["Si", 0.6635, 0.8349, 0.6264], ["Si", 0.4966, 0.9972, 0.6257], ["Si", 0.6677, 0.3342, 0.6248], ["Si", 0.8304, 0.6606, 0.6253], ["Si", 0.8342, 0.1633, 0.6241], ["C", 0.1623, 0.6632, 0.612], ["C", 0.3293, 0.9952, 0.6118], ["C", 0.1655, 0.1621, 0.6136], ["C", 0.3305, 0.5015, 0.6116], ["C", 0.4983, 0.8327, 0.6113], ["C", 0.4989, 0.3342, 0.6127], ["C", 0.6653, 0.6666, 0.613], ["C", 0.8309, 0.9969, 0.6108], ["C", 0.6648, 0.1649, 0.6118], ["C", 0.8343, 0.4985, 0.6109], ["C", 0.9956, 0.8289, 0.6113], ["C", 0.0012, 0.3311, 0.6116], ["Si", 0.1656, 0.6654, 0.5686], ["Si", 0.3324, 0.999, 0.5687], ["Si", 0.1666, 0.1658, 0.5695], ["Si", 0.3326, 0.5003, 0.5687], ["Si", 0.4997, 0.8331, 0.5684], ["Si", 0.4995, 0.3336, 0.5691], ["Si", 0.6663, 0.6667, 0.569], ["Si", 0.8329, 0.9994, 0.5681], ["Si", 0.666, 0.1663, 0.5685], ["Si", 0.8339, 0.4999, 0.5682], ["Si", 0.9992, 0.8325, 0.5682], ["Si", 0.0008, 0.3334, 0.5687], ["C", 0.1667, 0.5, 0.5542], ["C", 0.3333, 0.8333, 0.5542], ["C", 0.1667, 1.0, 0.5542], ["C", 0.3333, 0.3333, 0.5542], ["C", 0.5, 0.6667, 0.5542], ["C", 0.5, 0.1667, 0.5542], ["C", 0.6667, 0.5, 0.5542], ["C", 0.8333, 0.8333, 0.5542], ["C", 0.6667, 1.0, 0.5542], ["C", 0.8333, 0.3333, 0.5542], ["C", 0.0, 0.6667, 0.5542], ["C", 0.0, 0.1667, 0.5542], ["Si", 0.1667, 0.5, 0.511], ["Si", 0.3333, 0.8333, 0.511], ["Si", 0.1667, 1.0, 0.511], ["Si", 0.3333, 0.3333, 0.511], ["Si", 0.5, 0.6667, 0.511], ["Si", 0.5, 0.1667, 0.511], ["Si", 0.6667, 0.5, 0.511], ["Si", 0.8333, 0.8333, 0.511], ["Si", 0.6667, 1.0, 0.511], ["Si", 0.8333, 0.3333, 0.511], ["Si", 0.0, 0.6667, 0.511], ["Si", 0.0, 0.1667, 0.511], ["C", 0.1667, 0.6667, 0.4966], ["C", 0.3333, 0.0, 0.4966], ["C", 0.1667, 0.1667, 0.4966], ["C", 0.3333, 0.5, 0.4966], ["C", 0.5, 0.8333, 0.4966], ["C", 0.5, 0.3333, 0.4966], ["C", 0.6667, 0.6667, 0.4966], ["C", 0.8333, 0.0, 0.4966], ["C", 0.6667, 0.1667, 0.4966], ["C", 0.8333, 0.5, 0.4966], ["C", 0.0, 0.8333, 0.4966], ["C", 0.0, 0.3333, 0.4966], ["Si", 0.1667, 0.6667, 0.4535], ["Si", 0.3333, 0.0, 0.4535], ["Si", 0.1667, 0.1667, 0.4535], ["Si", 0.3333, 0.5, 0.4535], ["Si", 0.5, 0.8333, 0.4535], ["Si", 0.5, 0.3333, 0.4535], ["Si", 0.6667, 0.6667, 0.4535], ["Si", 0.8333, 0.0, 0.4535], ["Si", 0.6667, 0.1667, 0.4535], ["Si", 0.8333, 0.5, 0.4535], ["Si", 0.0, 0.8333, 0.4535], ["Si", 0.0, 0.3333, 0.4535], ["C", 1.0, 0.5, 0.4392], ["C", 0.1667, 0.8333, 0.4392], ["C", 0.0, 0.0, 0.4392], ["C", 0.1667, 0.3333, 0.4392], ["C", 0.3333, 0.6667, 0.4392], ["C", 0.3333, 0.1667, 0.4392], ["C", 0.5, 0.5, 0.4392], ["C", 0.6667, 0.8333, 0.4392], ["C", 0.5, 1.0, 0.4392], ["C", 0.6667, 0.3333, 0.4392], ["C", 0.8333, 0.6667, 0.4392], ["C", 0.8333, 0.1667, 0.4392], ["Si", 1.0, 0.5, 0.3959], ["Si", 0.1667, 0.8333, 0.3959], ["Si", 0.0, 0.0, 0.3959], ["Si", 0.1667, 0.3333, 0.3959], ["Si", 0.3333, 0.6667, 0.3959], ["Si", 0.3333, 0.1667, 0.3959], ["Si", 0.5, 0.5, 0.3959], ["Si", 0.6667, 0.8333, 0.3959], ["Si", 0.5, 1.0, 0.3959], ["Si", 0.6667, 0.3333, 0.3959], ["Si", 0.8333, 0.6667, 0.3959], ["Si", 0.8333, 0.1667, 0.3959], ["C", 0.1667, 0.6667, 0.3815], ["C", 0.3333, 0.0, 0.3815], ["C", 0.1667, 0.1667, 0.3815], ["C", 0.3333, 0.5, 0.3815], ["C", 0.5, 0.8333, 0.3815], ["C", 0.5, 0.3333, 0.3815], ["C", 0.6667, 0.6667, 0.3815], ["C", 0.8333, 0.0, 0.3815], ["C", 0.6667, 0.1667, 0.3815], ["C", 0.8333, 0.5, 0.3815], ["C", 0.0, 0.8333, 0.3815], ["C", 0.0, 0.3333, 0.3815], ["H", 0.1667, 0.6667, 0.3571], ["H", 0.3333, 0.0, 0.3571], ["H", 0.1667, 0.1667, 0.3571], ["H", 0.3333, 0.5, 0.3571], ["H", 0.5, 0.8333, 0.3571], ["H", 0.5, 0.3333, 0.3571], ["H", 0.6667, 0.6667, 0.3571], ["H", 0.8333, 0.0, 0.3571], ["H", 0.6667, 0.1667, 0.3571], ["H", 0.8333, 0.5, 0.3571], ["H", 0.0, 0.8333, 0.3571], ["H", 0.0, 0.3333, 0.3571], ["Si", 0.0051, 0.506, 0.9973], ["Si", 0.1678, 0.8366, 0.0013], ["Si", 0.0044, 0.004, 0.0009], ["Si", 0.165, 0.3322, 0.9979], ["Si", 0.3332, 0.6656, 0.0083], ["Si", 0.3366, 0.1696, 0.9985], ["Si", 0.5049, 0.5065, 0.9995], ["Si", 0.6742, 0.8344, 1.0], ["Si", 0.4951, 0.0003, 0.0001], ["Si", 0.6678, 0.3314, 0.9996], ["Si", 0.8364, 0.671, 0.999], ["Si", 0.8332, 0.1693, 0.9986], ["C", 0.1681, 0.669, 0.0152], ["C", 0.3327, 0.002, 0.0153], ["C", 0.1707, 0.1703, 0.0137], ["C", 0.3327, 0.4984, 0.0143], ["C", 0.5033, 0.8343, 0.0129], ["C", 0.5029, 0.3376, 0.0134], ["C", 0.6705, 0.6692, 0.0151], ["C", 0.8349, 0.0033, 0.0141], ["C", 0.6651, 0.1642, 0.0145], ["C", 0.8357, 0.5017, 0.0123], ["C", 0.002, 0.8347, 0.015], ["C", 0.0012, 0.337, 0.0128], ["Si", 0.1659, 0.6664, 0.0585], ["Si", 0.333, 0.0012, 0.0576], ["Si", 0.1674, 0.1672, 0.0569], ["Si", 0.3325, 0.4985, 0.0581], ["Si", 0.5013, 0.8341, 0.0581], ["Si", 0.5008, 0.3342, 0.0567], ["Si", 0.6682, 0.6669, 0.0575], ["Si", 0.8336, 0.0005, 0.0572], ["Si", 0.6662, 0.1663, 0.0572], ["Si", 0.8334, 0.4999, 0.0564], ["Si", 0.0003, 0.8337, 0.0575], ["Si", 0.9997, 0.3337, 0.0564], ["C", 0.1667, 0.5, 0.0718], ["C", 0.3333, 0.8333, 0.0718], ["C", 0.1667, 1.0, 0.0718], ["C", 0.3333, 0.3333, 0.0718], ["C", 0.5, 0.6667, 0.0718], ["C", 0.5, 0.1667, 0.0718], ["C", 0.6667, 0.5, 0.0718], ["C", 0.8333, 0.8333, 0.0718], ["C", 0.6667, 1.0, 0.0718], ["C", 0.8333, 0.3333, 0.0718], ["C", 0.0, 0.6667, 0.0718], ["C", 0.0, 0.1667, 0.0718], ["Si", 0.1667, 0.5, 0.115], ["Si", 0.3333, 0.8333, 0.115], ["Si", 0.1667, 1.0, 0.115], ["Si", 0.3333, 0.3333, 0.115], ["Si", 0.5, 0.6667, 0.115], ["Si", 0.5, 0.1667, 0.115], ["Si", 0.6667, 0.5, 0.115], ["Si", 0.8333, 0.8333, 0.115], ["Si", 0.6667, 1.0, 0.115], ["Si", 0.8333, 0.3333, 0.115], ["Si", 0.0, 0.6667, 0.115], ["Si", 0.0, 0.1667, 0.115], ["C", 0.1667, 0.6667, 0.1294], ["C", 0.3333, 0.0, 0.1294], ["C", 0.1667, 0.1667, 0.1294], ["C", 0.3333, 0.5, 0.1294], ["C", 0.5, 0.8333, 0.1294], ["C", 0.5, 0.3333, 0.1294], ["C", 0.6667, 0.6667, 0.1294], ["C", 0.8333, 0.0, 0.1294], ["C", 0.6667, 0.1667, 0.1294], ["C", 0.8333, 0.5, 0.1294], ["C", 0.0, 0.8333, 0.1294], ["C", 0.0, 0.3333, 0.1294], ["Si", 0.1667, 0.6667, 0.1726], ["Si", 0.3333, 0.0, 0.1726], ["Si", 0.1667, 0.1667, 0.1726], ["Si", 0.3333, 0.5, 0.1726], ["Si", 0.5, 0.8333, 0.1726], ["Si", 0.5, 0.3333, 0.1726], ["Si", 0.6667, 0.6667, 0.1726], ["Si", 0.8333, 0.0, 0.1726], ["Si", 0.6667, 0.1667, 0.1726], ["Si", 0.8333, 0.5, 0.1726], ["Si", 0.0, 0.8333, 0.1726], ["Si", 0.0, 0.3333, 0.1726], ["C", 1.0, 0.5, 0.1868], ["C", 0.1667, 0.8333, 0.1868], ["C", 0.0, 0.0, 0.1868], ["C", 0.1667, 0.3333, 0.1868], ["C", 0.3333, 0.6667, 0.1868], ["C", 0.3333, 0.1667, 0.1868], ["C", 0.5, 0.5, 0.1868], ["C", 0.6667, 0.8333, 0.1868], ["C", 0.5, 1.0, 0.1868], ["C", 0.6667, 0.3333, 0.1868], ["C", 0.8333, 0.6667, 0.1868], ["C", 0.8333, 0.1667, 0.1868], ["Si", 1.0, 0.5, 0.2301], ["Si", 0.1667, 0.8333, 0.2301], ["Si", 0.0, 0.0, 0.2301], ["Si", 0.1667, 0.3333, 0.2301], ["Si", 0.3333, 0.6667, 0.2301], ["Si", 0.3333, 0.1667, 0.2301], ["Si", 0.5, 0.5, 0.2301], ["Si", 0.6667, 0.8333, 0.2301], ["Si", 0.5, 1.0, 0.2301], ["Si", 0.6667, 0.3333, 0.2301], ["Si", 0.8333, 0.6667, 0.2301], ["Si", 0.8333, 0.1667, 0.2301], ["C", 0.1667, 0.6667, 0.2445], ["C", 0.3333, 0.0, 0.2445], ["C", 0.1667, 0.1667, 0.2445], ["C", 0.3333, 0.5, 0.2445], ["C", 0.5, 0.8333, 0.2445], ["C", 0.5, 0.3333, 0.2445], ["C", 0.6667, 0.6667, 0.2445], ["C", 0.8333, 0.0, 0.2445], ["C", 0.6667, 0.1667, 0.2445], ["C", 0.8333, 0.5, 0.2445], ["C", 0.0, 0.8333, 0.2445], ["C", 0.0, 0.3333, 0.2445], ["H", 0.1667, 0.6667, 0.2689], ["H", 0.3333, 0.0, 0.2689], ["H", 0.1667, 0.1667, 0.2689], ["H", 0.3333, 0.5, 0.2689], ["H", 0.5, 0.8333, 0.2689], ["H", 0.5, 0.3333, 0.2689], ["H", 0.6667, 0.6667, 0.2689], ["H", 0.8333, 0.0, 0.2689], ["H", 0.6667, 0.1667, 0.2689], ["H", 0.8333, 0.5, 0.2689], ["H", 0.0, 0.8333, 0.2689], ["H", 0.0, 0.3333, 0.2689], ["O", 0.1746, 0.8278, 0.9639], ["Be", 0.4165, 0.732, 0.8314], ["Al", 0.6722, 0.8527, 0.7853], ["Al", 0.1235, 0.265, 0.7196], ["O", 0.8574, 0.3815, 0.9117], ["Al", 0.6388, 0.655, 0.7191], ["Be", 0.1764, 0.54, 0.7394], ["O", 0.0297, 0.2168, 0.8076], ["O", 0.5315, 0.8411, 0.7615], ["Be", 0.4591, 0.1115, 0.681], ["Be", 0.2445, 0.7675, 0.6789], ["Be", 0.9041, 0.0902, 0.8225], ["O", 0.7546, 0.0947, 0.9086], ["Al", 0.492, 0.3167, 0.7235], ["O", 0.0678, 0.8658, 0.7196], ["Be", 0.7185, 0.4907, 0.6797], ["Al", 0.4524, 0.0033, 0.8305], ["O", 0.0581, 0.5371, 0.7968], ["O", 0.6559, 0.3003, 0.9627], ["O", 0.8966, 0.0793, 0.8576], ["O", 0.0348, 0.2465, 0.9066], ["O", 0.4844, 0.5145, 0.6636], ["O", 0.3238, 0.4035, 0.9118], ["O", 0.4126, 0.2402, 0.8754], ["O", 0.8443, 0.3118, 0.7075], ["O", 0.6822, 0.8227, 0.9616], ["Be", 0.8956, 0.0965, 0.9179], ["Be", 0.2134, 0.8658, 0.729], ["O", 0.3182, 0.8325, 0.7092], ["O", 0.5271, 0.178, 0.7119], ["Al", 0.4795, 0.4156, 0.8933], ["Be", 0.5497, 0.6766, 0.9478], ["O", 0.9528, 0.6598, 0.906], ["O", 0.2915, 0.596, 0.7644], ["O", 0.6689, 0.0072, 0.7089], ["O", 0.659, 0.8593, 0.6638], ["O", 0.031, 0.5419, 0.9612], ["Al", 0.5034, 0.1423, 0.8816], ["Al", 0.4216, 0.9077, 0.7754], ["O", 0.372, 0.8307, 0.8131], ["O", 0.6354, 0.8348, 0.8753], ["O", 0.6911, 0.6037, 0.8139], ["O", 0.541, 0.3317, 0.7635], ["O", 0.4695, 0.9923, 0.963], ["O", 0.1695, 0.4515, 0.7104], ["O", 0.2629, 0.8267, 0.915], ["Al", 0.238, 0.1036, 0.8581], ["O", 0.0293, 0.3993, 0.8599], ["O", 0.7339, 0.2026, 0.7567], ["O", 0.8294, 0.7683, 0.8608], ["O", 0.6363, 0.4911, 0.7087], ["O", 0.0799, 0.9493, 0.8703], ["Al", 0.9746, 0.7257, 0.8655], ["O", 0.839, 0.1638, 0.6616], ["O", 0.782, 0.0301, 0.7984], ["O", 0.8159, 0.2975, 0.8074], ["O", 0.8328, 0.6475, 0.6642], ["Al", 0.9676, 0.8163, 0.6841], ["Be", 0.2737, 0.8314, 0.8791], ["O", 0.0304, 0.8261, 0.8075], ["O", 0.824, 0.8349, 0.7701], ["O", 0.3733, 0.7423, 0.8687], ["O", 0.4774, 0.6727, 0.7107], ["Be", 0.4245, 0.2583, 0.8094], ["O", 0.1649, 0.5366, 0.907], ["O", 0.8262, 0.1728, 0.9617], ["Be", 0.0469, 0.2394, 0.8679], ["O", 0.4881, 0.9929, 0.6638], ["O", 0.9825, 0.4715, 0.6645], ["O", 0.591, 0.331, 0.8185], ["O", 0.6559, 0.4732, 0.902], ["Be", 0.9944, 0.4492, 0.7077], ["Be", 0.4982, 0.1809, 0.9499], ["Be", 0.9246, 0.9235, 0.8774], ["Be", 0.4909, 0.7617, 0.8919], ["O", 0.9586, 0.9572, 0.6624], ["O", 0.8863, 0.9451, 0.9112], ["Al", 0.3261, 0.4208, 0.8375], ["Be", 0.7008, 0.173, 0.7217], ["Be", 0.8089, 0.5019, 0.9077], ["O", 0.3468, 0.9902, 0.864], ["O", 0.845, 0.6951, 0.9621], ["O", 0.9757, 0.0838, 0.7131], ["O", 0.0431, 0.2703, 0.7553], ["Al", 0.8776, 0.2121, 0.7797], ["O", 0.5518, 0.1587, 0.9183], ["O", 0.3599, 0.1551, 0.6642], ["O", 0.2943, 0.1021, 0.8172], ["O", 0.5638, 0.6136, 0.7577], ["O", 0.1964, 0.257, 0.8555], ["O", 0.8102, 0.8096, 0.7099], ["O", 0.1045, 0.0614, 0.7661], ["Al", 0.6479, 0.7018, 0.8494], ["O", 0.3257, 0.3319, 0.7169], ["O", 0.5052, 0.5353, 0.9635], ["Al", 0.0925, 0.6797, 0.9322], ["Be", 0.0903, 0.1917, 0.7786], ["O", 0.356, 0.1669, 0.9618], ["Al", 0.8156, 0.0071, 0.6871], ["O", 0.1696, 0.3354, 0.9615], ["Al", 0.7182, 0.0236, 0.8726], ["O", 0.5715, 0.757, 0.8189], ["O", 0.1919, 0.3423, 0.6639], ["Al", 0.6531, 0.2606, 0.7851], ["O", 0.2642, 0.9108, 0.7629], ["Al", 0.3355, 0.4767, 0.6885], ["Al", 0.5073, 0.8571, 0.6911], ["O", 0.6061, 0.0882, 0.8565], ["Al", 0.7373, 0.2232, 0.9331], ["O", 0.3311, 0.6963, 0.6634], ["Al", 0.9581, 0.9366, 0.7385], ["O", 0.4542, 0.6836, 0.9225], ["Be", 0.836, 0.3135, 0.6734], ["O", 0.3893, 0.3835, 0.8038], ["O", 0.1336, 0.7125, 0.8605], ["O", 0.5142, 0.0793, 0.794], ["Al", 0.5601, 0.4874, 0.7841], ["O", 0.8609, 0.537, 0.8448], ["Be", 0.4495, 0.6736, 0.7499], ["Be", 0.9753, 0.5539, 0.7673], ["O", 0.6952, 0.3487, 0.6625], ["Be", 0.2136, 0.5687, 0.7957], ["Be", 0.0034, 0.389, 0.9019], ["Be", 0.3215, 0.9068, 0.9455], ["Al", 0.8599, 0.8527, 0.9455], ["Al", 0.8626, 0.7136, 0.7921], ["O", 0.0441, 0.5592, 0.7358], ["O", 0.1345, 0.8084, 0.6634], ["Be", 0.1763, 0.3032, 0.9283], ["Al", 0.9424, 0.4428, 0.8286], ["O", 0.9977, 0.0, 0.9643], ["O", 0.4869, 0.5283, 0.8608], ["Be", 0.3107, 0.5405, 0.9177], ["Be", 0.7113, 0.4806, 0.8305], ["Al", 0.1883, 0.5841, 0.8659], ["O", 0.8399, 0.563, 0.7727], ["O", 0.2766, 0.5554, 0.8287], ["Al", 0.1725, 0.9702, 0.7893]]}, "definitions": "The barrier for holes is the channel's valence edge less the insulator's, and that for electrons is the insulator's conduction edge less the channel's. By our own rule, the glass's valence edge passes over one filled level for every 20 anions, which in oxides usually puts it 0.2 to 0.7 eV under the highest, and with nitrogen can put it further. Its conduction edge passes over up to as many empty levels that are spread over fewer than ten atoms.", "run_times": ["r²SCAN and HSE06 on the channel's crystal (8 atoms): 8 s on 16 vCPUs (Intel Xeon).", "melt, quench and vibrations of the glass with PET-MAD, 6 runs (135 atoms): 2,128 to 3,064 s each on 4 vCPUs (AMD EPYC).", "r²SCAN relaxation of the glass in the DFT code, 6 runs (135 atoms): 170 to 282 s each on 16 vCPUs (AMD EPYC, Intel Xeon).", "levels of the glass in the DFT code, once with HSE06 and twice with dielectric-dependent PBE0, 6 runs (135 atoms): 142 to 281 s each on 16 vCPUs (AMD EPYC, Intel Xeon).", "melt and quench of the insulator on the channel with PET-MAD, 10 runs (306 atoms): 1,136 to 3,053 s each on 16 vCPUs (AMD EPYC, Intel Xeon).", "r²SCAN relaxation of the stack in the DFT code, 10 runs (402 atoms): 158 to 465 s each on 16 vCPUs (Intel Xeon)."]}